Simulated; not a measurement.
{"formula": "PON", "space_group": "P3_2", "property": "electric field gradients and quadrupole couplings", "method": {"name": "r²SCAN", "program": "dft", "known_error": "In our tests on 74 crystals, 83 quadrupole couplings of various elements lay typically 10% from the measured ones, and within 25% four times in five, though small ones can be far off."}, "notes": ["The gradients are for atoms at rest. Vzz is the tensor's principal value of largest size. A coupling is the size of eQVzz/h, for the isotope's tabulated quadrupole moment Q (Stone, IAEA, INDC(NDS)-0833, 2021).", "The remaining notes are on the crystal's structure and ground state.", "The gap in r²SCAN is typically 20 to 30% too narrow, by our tests."], "caution": "Some of these results are doubtful; see the notes after them.", "structure": {"cell": {"a": 4.713, "c": 5.229}, "sites": [["P", "3a", 0.0132, 0.4722, 0], ["O", "3a", 0.4255, 0.2856, 0.4344], ["N", "3a", 0.12, 0.7333, 0.2167]], "relaxed_in": "r²SCAN", "starting_structure": "a calculated one from the Alexandria database"}, "values": {"sites": {"P": {"Vzz_1e21_V_per_m2": -7.08, "asymmetry": 0.84}, "O": {"Vzz_1e21_V_per_m2": 14.8, "asymmetry": 0.26, "isotope": "17O", "quadrupole_coupling_size_MHz": 9.16, "highest_NQR_line_MHz": 2.71}, "N": {"Vzz_1e21_V_per_m2": 6.49, "asymmetry": 0.31, "Vzz_axis": "at 22° to its shortest bond (to P)", "isotope": "14N", "quadrupole_coupling_size_MHz": 3.21, "highest_NQR_line_MHz": 2.66}}}, "ground_state": {"method": "r²SCAN", "program": "dft", "energy_above_hull_meV_per_atom": 27, "magnetic_order": "none"}, "notes_on_the_results": {"notes": ["By Löwdin's projections, N's p orbital along the axis of Vzz holds 1.30 electrons, and the two across it 1.64 each on average. These counts move charge from anions to cations, so they compare only between sites with like neighbours, and to about 0.03 electron. In our tests such counts followed large changes of a gradient, but not always those of about 10%.", "Where the asymmetry is near 1, Vzz's sign and axis say little.", "The remaining notes are on the crystal's structure and ground state.", "The crystal lies 27 meV per atom above another structure of this formula, one from the Materials Project in space group I2_12_12_1."]}, "run_times": {"this_property": ["r²SCAN single point with electric field gradients (9 atoms, 448 k-points): 8 s on 4 vCPUs (AMD EPYC).", "r²SCAN single point (9 atoms, 448 k-points): 14 s on 4 vCPUs (AMD EPYC).", "Together these used 88 vCPU-seconds."]}}